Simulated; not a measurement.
{"formula": "Zr5Te4", "space_group": "I4/m", "property": "orbital make-up of the electronic states", "method": {"name": "r²SCAN, with Löwdin's projections of the states", "program": "our DFT code", "known_error": "In our tests on 61 crystals, our DFT code and VASP agreed within 0.05 eV on a centre and 1 point on a share nine times in ten, but another choice of orbitals often changes a share by 10 to 60% of itself, and typically moves a centre by 0.1 eV, or by 0.3 for an early metal's d and 0.7 for a metal's p."}, "notes": ["Our DFT code projects the states on free atoms' orbitals, made orthogonal by Löwdin's method, and our own script averages over energy, so counts and shares are approximate.", "A shell's centre is the mean energy of the middle 80% of its filled states, over all its element's atoms, and its marks are the means around their 10% and 90% points. Its count includes its share of the bonds, so a formally empty shell has one too.", "Energies are from the Fermi level, and states are counted down to −17 eV. A shell may have gaps between its marks, so its centre is a mean and needn't be a level. Weight in a distant band can pull a mark far out, and the centre too.", "Densities of states are of both spins, and are converged to about 5%, except beside narrow peaks and in dips. Those at the Fermi level are averaged over about 0.1 eV, so beside a steep edge they take in its tail.", "The rest of the states lies in shells that aren't named, such as most elements' outer s, or in no orbital, as between the atoms. Most metals' empty p shells aren't projected on, so their neighbours' counts and shares take in part of that weight.", "These states are calculated without spin–orbit coupling, which would split Te 5p."], "structure": {"cell": {"a": 10.86, "c": 3.882}, "sites": [["Zr", "2a", 0, 0, 0], ["Zr", "8h", 0.3092, 0.3691, 0], ["Te", "8h", 0.0529, 0.2795, 0]], "relaxed_in": "r²SCAN", "starting_structure": "a measured one from the Crystallography Open Database"}, "values": {"filled_shells": {"Zr 4d": {"electrons_per_atom": 3.3, "centre_eV": -1.86, "lower_mark_eV": -5.9, "upper_mark_eV": -0.3}, "Te 5s": {"electrons_per_atom": 1.7, "centre_eV": -12.22, "lower_mark_eV": -12.7, "upper_mark_eV": -10.1}, "Te 5p": {"electrons_per_atom": 4.3, "centre_eV": -3.97, "lower_mark_eV": -5.4, "upper_mark_eV": -2.4}}, "states_at_the_fermi_level_per_eV_per_atom": 0.62, "mean_states_per_eV_per_atom_in_ranges_from_the_fermi_level": {"−1.5 to 0 eV": 0.82, "−0.3 to 0 eV": 0.72, "0 to 0.3 eV": 0.47, "0 to 1.5 eV": 0.54}, "shares_at_the_fermi_level_percent": {"Zr 4d": 86, "Te 5p": 8, "the rest": 6}, "states_at_the_fermi_level_per_eV_per_atom_of_its_element": {"Zr 4d": 0.96, "Te 5s": 0.007, "Te 5p": 0.11}}, "ground_state": {"method": "r²SCAN", "program": "our DFT code", "energy_above_hull_meV_per_atom": 0, "magnetic_order": "none"}, "notes_on_the_results": {"notes": ["Within 1.5 eV of the Fermi level the density of states, per eV and atom and averaged over about 0.1 eV, is highest (1.30) at −0.75 eV. It stays above half of that from −1.08 to −0.12 eV. Within 1.5 eV of the Fermi level it is lowest (0.15) at the lower end of that range."]}, "run_times": {"this_property": ["Our DFT code, r²SCAN single point with density of states (9 atoms, 10×10×10 k-mesh, 18×18×18 k-mesh for the density of states): 87 s on 16 vCPUs (Intel Xeon)."]}}